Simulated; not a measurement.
{"formula": "AgCuAlF6", "space_group": "P-31c", "property": "phonon spectrum", "method": {"name": "harmonic phonons by finite displacements in r²SCAN", "program": "Our DFT code for the forces and phonopy 4.13 for the interpolation, with our own scripts for the force constants and sums", "known_error": "In our tests of r²SCAN, 11 of 136 crystals with a measured structure had an imaginary mode, and in 7 crystals whose lowest mode was at 20i to 73i cm⁻¹, VASP's lay within 9 cm⁻¹ of it."}, "notes": ["The force constants are from frozen waves at 6 distinct wavevectors, on a superlattice that is at least 10 Å across.", "Its magnetic state has less symmetry than its space group, as has any distortion that comes with it, which can split modes, and where it makes two kinds of one named point, the softer is listed.", "The LO–TO splitting is from Born charges and ε∞ found by perturbation theory in our DFT code with PBEsol+U, on the crystal as relaxed in PBEsol+U, with a U of 7 eV on Cu, so the longitudinal modes and the highest frequency are less sure than the rest.", "The optical frequencies at Γ are without the shift of the longitudinal modes.", "The zone's boundary is listed only where a wave doubles the cell.", "The dispersion's lines are in the reciprocal axes of the conventional cell, and run from Γ up to the wave that doubles the primitive cell. A point with * is interpolated, which is least sure for the lowest branches, and can make a real mode imaginary. At ζ = 0 the longitudinal modes have their shift for that direction. The moments make some equivalent directions unlike. Each line is only one of those, and its indices don't say which.", "A negative frequency is an imaginary one.", "The remaining notes are on the crystal's structure and ground state.", "r²SCAN can choose the wrong magnetic order, or give one to a crystal that really has none."], "caution": "Some of these results are doubtful; see the notes after them.", "structure": {"cell": {"a": 5.139, "c": 10.279}, "sites": [["Ag", "2b", 0, 0, 0], ["Cu", "2c", "1/3", "2/3", 0.25], ["Al", "2d", "2/3", "1/3", 0.25], ["F", "12i", 0.0309, 0.3867, 0.6506]], "relaxed_in": "r²SCAN", "starting_structure": "a calculated one from the Alexandria database"}, "values": {"has_imaginary_modes": true, "most_imaginary_frequency_cm-1": -56, "most_imaginary_at": "M", "highest_frequency_cm-1": 660, "optical_frequencies_at_gamma_cm-1": [-3, 35, 50, 51, 68, 74, 78, 89, 90, 107, 113, 124, 132, 134, 135, 171, 175, 224, 225, 227, 228, 236, 238, 273, 276, 292, 292, 333, 334, 354, 355, 368, 368, 369, 377, 398, 401, 402, 408, 459, 460, 477, 478, 522, 523, 560, 575, 575, 578, 598, 638], "highest_longitudinal_frequency_at_gamma_cm-1": 660, "frequencies_at_zone_boundary_cm-1": {"M": [-56, -12, 30, 47, 54, 74, 78, 78, 88, 88, 94, 99, 107, 121, 129, 130, 184, 188, 190, 191, 205, 208, 208, 212, 227, 230, 282, 286, 295, 299, 329, 340, 360, 361, 361, 362, 388, 392, 394, 402, 412, 418, 463, 467, 488, 489, 530, 530, 549, 553, 600, 607, 612, 626], "L": [-41, -41, 46, 46, 52, 52, 78, 78, 89, 89, 103, 103, 111, 111, 131, 131, 187, 187, 189, 189, 208, 208, 208, 208, 229, 229, 284, 284, 297, 297, 334, 334, 359, 359, 363, 363, 388, 388, 401, 401, 414, 414, 465, 465, 490, 490, 530, 530, 551, 551, 600, 600, 622, 622], "A": [24, 24, 29, 29, 32, 32, 53, 53, 81, 81, 94, 94, 112, 112, 128, 128, 135, 135, 173, 173, 225, 225, 230, 230, 237, 237, 275, 275, 292, 292, 334, 334, 355, 355, 370, 370, 372, 372, 403, 403, 405, 405, 460, 460, 479, 479, 523, 523, 576, 576, 578, 578, 637, 637]}, "dispersion_cm-1": {"(ζ, 0, 0)": {"ζ = 0": [-3, 0, 0, 0, 35, 50, 51, 68, 75, 78, 89, 97, 107, 113, 128, 132, 134, 135, 171, 175, 225, 227, 228, 228, 238, 251, 273, 276, 292, 307, 333, 334, 354, 355, 368, 368, 369, 377, 398, 401, 402, 443, 459, 464, 477, 478, 522, 530, 560, 575, 575, 598, 638, 639], "ζ = 1/4*": [-53, -4, 28, 46, 48, 64, 70, 73, 85, 86, 92, 106, 114, 124, 132, 134, 134, 141, 182, 185, 216, 220, 227, 230, 243, 248, 272, 277, 286, 286, 341, 347, 355, 357, 360, 364, 378, 381, 394, 404, 408, 433, 463, 464, 482, 483, 527, 530, 553, 574, 593, 599, 615, 634], "ζ = 1/2": [-56, -12, 30, 47, 54, 74, 78, 78, 88, 88, 94, 99, 107, 121, 129, 130, 184, 188, 190, 191, 205, 208, 208, 212, 227, 230, 282, 286, 295, 299, 329, 340, 360, 361, 361, 362, 388, 392, 394, 402, 412, 418, 463, 467, 488, 489, 530, 530, 549, 553, 600, 607, 612, 626]}, "(ζ, ζ, 0)": {"ζ = 0": [-3, 0, 0, 0, 42, 50, 51, 68, 75, 78, 89, 96, 108, 113, 127, 132, 134, 136, 172, 175, 224, 227, 228, 228, 238, 248, 273, 279, 292, 304, 333, 334, 354, 355, 368, 368, 371, 377, 398, 401, 402, 433, 459, 461, 478, 489, 522, 529, 561, 575, 575, 593, 638, 643], "ζ = 1/8*": [-42, 24, 31, 42, 56, 59, 69, 73, 80, 87, 91, 103, 107, 122, 128, 131, 139, 145, 176, 181, 215, 219, 229, 231, 240, 243, 271, 278, 288, 292, 337, 339, 354, 359, 365, 370, 375, 377, 395, 403, 411, 430, 463, 464, 482, 488, 526, 528, 556, 577, 587, 594, 619, 640], "ζ = 1/3*": [-26, -14, 54, 58, 69, 76, 81, 85, 85, 90, 93, 101, 107, 112, 153, 155, 160, 164, 178, 185, 195, 201, 215, 218, 233, 234, 268, 269, 292, 293, 344, 347, 349, 351, 365, 373, 380, 381, 393, 393, 433, 441, 472, 474, 482, 482, 527, 529, 551, 553, 600, 605, 616, 628], "ζ = 1/2": [-20, 37, 43, 54, 58, 72, 73, 78, 90, 90, 94, 101, 107, 116, 143, 153, 156, 160, 178, 187, 213, 216, 216, 223, 225, 230, 255, 261, 290, 291, 333, 337, 355, 360, 373, 374, 385, 385, 394, 396, 422, 430, 477, 480, 483, 483, 525, 528, 552, 560, 587, 590, 626, 643]}, "(0, 0, ζ)": {"ζ = 0": [-3, 0, 0, 0, 35, 50, 51, 69, 74, 78, 90, 102, 111, 113, 124, 132, 134, 135, 171, 175, 224, 227, 228, 234, 236, 238, 273, 276, 292, 293, 333, 335, 354, 355, 368, 368, 376, 377, 401, 402, 404, 408, 459, 460, 478, 480, 522, 523, 575, 575, 578, 579, 636, 638], "ζ = 1/12*": [-5, 5, 8, 9, 35, 49, 50, 70, 75, 77, 90, 102, 111, 113, 124, 132, 134, 135, 171, 175, 224, 227, 228, 234, 236, 238, 273, 276, 292, 293, 333, 334, 354, 355, 368, 369, 376, 377, 401, 402, 404, 408, 459, 460, 478, 480, 522, 523, 575, 575, 578, 579, 636, 638], "ζ = 1/4*": [9, 15, 18, 28, 33, 43, 44, 71, 74, 79, 90, 100, 111, 113, 125, 131, 134, 135, 172, 174, 224, 226, 228, 233, 236, 238, 273, 276, 292, 293, 333, 334, 354, 355, 369, 370, 374, 376, 402, 402, 404, 408, 459, 460, 479, 480, 522, 523, 575, 576, 578, 579, 637, 637], "ζ = 1/2": [24, 24, 29, 29, 32, 32, 53, 53, 81, 81, 94, 94, 112, 112, 128, 128, 135, 135, 173, 173, 225, 225, 230, 230, 237, 237, 275, 275, 292, 292, 334, 334, 355, 355, 370, 370, 372, 372, 403, 403, 405, 405, 460, 460, 479, 479, 523, 523, 576, 576, 578, 578, 637, 637]}}, "density_of_states": {"bin_width_cm-1": 40, "percent_of_modes": [2, 10, 10, 7, 5, 10, 5, 4, 7, 10, 5, 4, 4, 6, 5, 4, 1], "percent_imaginary": 2.3}, "mean_frequency_cm-1": null, "zero_point_energy_meV_per_atom": null, "vibrational_entropy_J_per_K_mol_atoms": null, "isochoric_heat_capacity_J_per_K_mol_atoms": null}, "ground_state": {"method": "r²SCAN", "program": "our DFT code", "energy_above_hull_meV_per_atom": 50, "magnetic_order": "antiferromagnetic", "kind_of_order_is_decided_in_this_method": false}, "notes_on_the_results": {"notes": ["There are imaginary modes at 5 of the 6 wavevectors that were calculated. The lowest calculated mode is 56i cm⁻¹ at M. It has 62% of its kinetic energy on F and 26% on Ag. F moves furthest. So the crystal would distort at 0 K, unless zero-point motion prevents it. Heat can make such a structure stable, which harmonic phonons can't show.", "The sums over the modes don't count as values, since they need every mode to be real. With every imaginary mode, which is 2.3% of all, taken as a real one of the same size, the sums over the zone give a mean frequency of 287 cm⁻¹, a zero-point energy of 53.3 meV per atom, and at 298 K an entropy of 26.3 and a heat capacity of 20.6 J/(K·mol of atoms). The lowest gap in the spectrum runs from 307 to 329 cm⁻¹.", "The forces are those of its calculated antiferromagnetic order at 0 K.", "The remaining notes are on the crystal's structure and ground state.", "The magnetic order is undecided, since the lowest states are too close to rank with confidence.", "The gap depends on the order: in r²SCAN and on the same k-points, another state, with a net moment of 1.0 μB per formula unit, has a gap that is 0.11 eV narrower.", "A distortion to a lower symmetry strains the crystal by up to 1.7% and shifts atoms by up to 0.09 Å, which is averaged out in the structure that is given.", "Without a U, the gap in r²SCAN of a compound with moments on an open d shell can be several times too narrow."]}, "run_times": {"this_property": ["Our DFT code, r²SCAN single point, 134 runs (spin-polarised): from 28 s (18 atoms, 240 k-points) to 3.0 min (36 atoms, 120 k-points) on 16 vCPUs, summing to 2.9 h.", "Our DFT code, PBEsol+U single point, 4 runs (18 atoms, spin-polarised): from 11 s to 19 s (both of those: 24 k-points, light settings) on 4 vCPUs (AMD EPYC), summing to 57 s.", "Our DFT code, PBEsol+U single point (18 atoms, 192 k-points, spin-polarised): 18 s on 16 vCPUs (AMD EPYC).", "Our DFT code, PBEsol+U search for the lowest filling of the orbitals, 2 runs (18 atoms, 12 k-points, spin-polarised, light settings): 11 to 24 s each on 4 vCPUs (AMD EPYC).", "Our DFT code, PBEsol+U relaxation, 3 runs (18 atoms, spin-polarised): from 20 s (108 k-points, 2 steps) to 23 s (48 k-points, 8 steps) on 16 vCPUs (AMD EPYC), summing to 64 s.", "Our DFT code, PBEsol+U single point with band energies, 2 runs (18 atoms, 160 k-points, spin-polarised): 29 s (bands at 49 k-points) and 42 s (bands at 181 k-points) on 16 vCPUs (AMD EPYC).", "Our DFT code, PBEsol+U DFPT permittivity and Born charges with their ground state (18 atoms, 108 k-points, further k-points of its own for the field's response, spin-polarised): 97 s on 16 vCPUs (AMD EPYC).", "phonopy, phonon spectrum and thermal properties from given force constants (18 atoms): 8 s on 4 vCPUs (AMD EPYC).", "phonopy, phonon density of states from given force constants (18 atoms): 4 s on 4 vCPUs (AMD EPYC).", "phonopy, phonon dispersion from given force constants (18 atoms): 1 s on 4 vCPUs (AMD EPYC).", "Together these used 48 vCPU-hours."]}}